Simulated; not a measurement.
{"formula": "PaPSe", "space_group": "I4/mmm", "property": "plasma frequency and Fermi velocity", "method": {"name": "r²SCAN", "program": "The DFT code and BoltzTraP2 26.3.1", "known_error": "In our tests on 28 metals, its plasma frequencies missed the measured ones by 13% in the median and were mostly too high, most of all in the magnets Fe and FeSn, at 1.7 and 2.6 times the measured."}, "notes": ["BoltzTraP2 interpolated the bands from 614 irreducible k-points. The sums over the Fermi surface are at 300 K, without spin–orbit coupling, averaged over magnetic domains. The plasma frequency is Drude's, unscreened. All electrons are taken to have one mean free path λ, which isn't calculated. Correlations that make electrons heavier are left out.", "In reality an actinide's 5f bands are much changed by spin–orbit coupling and by correlation, which are left out, so these figures are only a rough guide wherever those bands reach the Fermi level.", "These are the figures of the magnetic order that is given, and can change much with that order.", "The remaining notes are on the crystal's structure and ground state.", "Few compounds of Pa have been made, so a missing competing phase is likelier than usual.", "DFT can miss strong correlation in the 5f bands of protactinium, so the real states at the Fermi level may be quite different."], "caution": "The crystal's structure or ground state is in some doubt; see the notes after the results.", "values": {"plasma_frequency_eV": 2.12, "rms_fermi_velocity_1e5_m_per_s": 2.33, "resistivity_times_mean_free_path_1e-16_ohm_m2": 28.5, "lowest_plasma_frequency_eV": 0.7, "highest_plasma_frequency_eV": 2.55, "resistivity_times_mean_free_path_along_best_axis_1e-16_ohm_m2": 20.1, "resistivity_times_mean_free_path_along_worst_axis_1e-16_ohm_m2": 171}, "structure": {"cell": {"a": 3.989, "c": 16.044}, "sites": [["Pa", "4e", 0, 0, 0.1203], ["P", "4c", 0, 0.5, 0], ["Se", "4e", 0, 0, 0.3146]], "relaxed_in": "r²SCAN", "starting_structure": "a calculated one from the Alexandria database"}, "ground_state": {"method": "r²SCAN", "program": "dft", "energy_above_hull_meV_per_atom": 13, "magnetic_order": "antiferromagnetic", "kind_of_order_is_decided_in_this_method": false}, "notes_on_the_results": {"notes": ["The plasma frequency is 2.55 eV in the ab plane and 0.70 along c, with a root mean square of 2.12. On their own k-mesh, these sums have 0.68 states per eV and atom at the Fermi level.", "The resistivity times λ is 20.1 × 10⁻¹⁶ Ω m² in the ab plane and 171 along c, with a harmonic mean of 28.5.", "The remaining notes are on the crystal's structure and ground state.", "Learned potentials relaxed some other structures of this formula and put them higher, and DFT didn't calculate them, so one may still be lower.", "The magnetic order is undecided, since the lowest states are too close to rank with confidence. Only some starts reach its moments, and DFT often gives such a metal moments that the real one lacks, so this one's may not be real.", "Spin–orbit coupling takes the ground state's density of states at the Fermi level from 0.69 to 1.04 per eV per atom. So large a change may come from a sharp peak, and is then unreliable.", "The moments vanish in a run with spin–orbit coupling, so the magnetic order that is given may exist only without it."]}, "run_times": {"this_property": ["r²SCAN single point with band energies, 5 runs (12 atoms, 400 k-points, spin-polarised): from 34 s (bands at 82 k-points) to 70 s (bands at 614 k-points) on 16 vCPUs (Intel Xeon), summing to 4.3 min.", "BoltzTraP2, band interpolation and Boltzmann transport, 3 runs (12 atoms): from 4 s (16 bands, 82 irreducible k-points) to 5 s (18 bands, 614 irreducible k-points) on 4 vCPUs (AMD EPYC), summing to 13 s.", "Together these used 70 vCPU-minutes."]}}